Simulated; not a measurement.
{"formula": "UCuAsN", "space_group": "P4/nmm", "property": "electric field gradients and quadrupole couplings", "method": {"name": "r²SCAN", "program": "dft", "known_error": "In our tests on 74 crystals, none a known magnet or with a U, 83 quadrupole couplings lay typically 10% from the measured ones, but small ones can be far off, and in four salts with nearly degenerate d orbitals Fe's Mössbauer splittings were mostly 1.6 to 3 times too large."}, "notes": ["The gradients are for atoms at rest. Vzz is the tensor's principal value of largest size. A coupling is the size of eQVzz/h, for the isotope's tabulated quadrupole moment Q (Stone, IAEA, INDC(NDS)-0833, 2021).", "Spin–orbit coupling is left out, which can move the gradients at and beside U. In our tests it moved some heavy elements' by next to nothing, and Bi's in Bi₂Se₃ by over half.", "The gradients are those of the magnetic state, whose order, uneven filling of the orbitals or slight distortion can give a site a gradient or an asymmetry that the structure's symmetry forbids. Where it makes a site's atoms differ, the largest is given. An NQR line leaves out the hyperfine field of that order, which would split it.", "The remaining notes are on the crystal's structure and ground state.", "A partly filled 5f shell has several states in r²SCAN, and a calculation can end in one that is up to 0.1 eV per atom above the lowest, with another gap and another ranking of the magnetic orders. In our tests, r²SCAN's volumes for metals with moments on uranium ran from 4% too small to 7% too large. In our tests against measurement, r²SCAN bound U₂N₃ too strongly, by 0.12 to 0.15 eV per atom, though it had UN's formation energy right.", "DFT can miss strong correlation in the 5f bands of uranium, so the real states at the Fermi level may be quite different.", "r²SCAN can give a metal moments that are too large, or that the real one lacks, and can choose the wrong order."], "caution": "Some of these results are doubtful; see the notes after them.", "values": {"sites": {"U": {"Vzz_1e21_V_per_m2": null}, "Cu": {"Vzz_1e21_V_per_m2": 1.02, "asymmetry": 0.0, "Vzz_axis": "along c", "isotope": "63Cu", "quadrupole_coupling_size_MHz": 5.44, "highest_NQR_line_MHz": 2.72}, "As": {"Vzz_1e21_V_per_m2": 2.31, "asymmetry": 0.0, "isotope": "75As", "quadrupole_coupling_size_MHz": 17.3, "highest_NQR_line_MHz": 8.67}, "N": {"Vzz_1e21_V_per_m2": 0.07, "asymmetry": 0.0, "isotope": "14N", "quadrupole_coupling_size_MHz": 0.035, "highest_NQR_line_MHz": 0.026}}}, "structure": {"origin_choice": 2, "cell": {"a": 3.83, "c": 8.381}, "sites": [["U", "2c", 0.25, 0.25, 0.3576], ["Cu", "2a", 0.75, 0.25, 0], ["As", "2c", 0.25, 0.25, 0.8184], ["N", "2b", 0.75, 0.25, 0.5]], "relaxed_in": "r²SCAN", "starting_structure": "a calculated one from the Alexandria database"}, "ground_state": {"method": "r²SCAN", "program": "dft", "energy_above_hull_meV_per_atom": 0, "magnetic_order": "ferromagnetic"}, "notes_on_the_results": {"notes": ["In 10²¹ V/m², Vzz comes out as +18.0 (asymmetry 0.00) at U. That isn't given as a value, since the f shell may be partly filled, and this calculation can't be relied on for which of its orbitals are filled.", "By Löwdin's projections, Cu's d orbitals hold 9.72 electrons, and dxy + dx²−y² − (dxz + dyz)/2 − dz² is +0.03, with z along the axis of Vzz. These counts move charge from anions to cations, so they compare only between sites with like neighbours, and to about 0.03 electron. A positive imbalance makes Vzz more positive, but uneven p orbitals, which aren't counted, often outweigh it.", "At As and N, a coarser mesh of k-points may change the gradient by up to a quarter, or by 0.04 × 10²¹ V/m² where it is small.", "The remaining notes are on the crystal's structure and ground state.", "The ground state's moments on uranium are the spins alone, without the orbital moments that spin–orbit coupling brings. The real moments on uranium, and their order, may be quite different, and in many such metals they vanish."]}, "run_times": {"this_property": ["r²SCAN single point with electric field gradients, 2 runs (8 atoms, spin-polarised): 59 s (1,440 k-points) and 96 s (3,150 k-points) on 16 vCPUs (Intel Xeon).", "r²SCAN single point (8 atoms, 648 k-points, spin-polarised): 1.7 min on 4 vCPUs (Intel Xeon).", "Together these used 48 vCPU-minutes."]}}